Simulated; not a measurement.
{"formula": "La3ScO6", "space_group": "R-3", "property": "large polarons", "method": {"name": "r²SCAN, by Fröhlich's model and Feynman's solution of it, from the band masses, the Born charges and the vibrations at Γ", "program": "dft", "known_error": "In our tests on six simple semiconductors and halides, the electrons' coupling lay within 20% of the value that follows from measurements in five (listed by Devreese, arXiv:cond-mat/0004497) and was half of it in CuCl (whose measured phonon we took from memory), and holes, edges of d or f bands and compounds of Pb, Bi or Po weren't tested."}, "notes": ["Masses are in electron masses, at the polar phonons' energy from each band edge, and α is the Fröhlich coupling. The model leaves out short-range forces, which can trap a carrier whatever its α.", "The remaining notes are on the crystal's structure and ground state.", "The gap in r²SCAN is typically 20 to 30% too narrow, by our tests."], "caution": "The crystal's structure or ground state is in some doubt; see the notes after the results.", "values": {"electron_frohlich_coupling": 2.29, "electron_polaron_binding_meV": 162, "electron_polaron_mass_m_e": 1.3, "hole_frohlich_coupling": null, "hole_polaron_binding_meV": null, "hole_polaron_mass_m_e": null, "mean_longitudinal_polar_phonon_meV": 69}, "structure": {"cell": {"a": 10.007, "c": 11.429}, "sites": [["La", "18f", 0.0406, 0.2668, 0.2045], ["Sc", "3a", 0, 0, 0], ["Sc", "3b", 0, 0, 0.5], ["O", "18f", 0.0272, 0.1815, 0.8865], ["O", "18f", 0.0308, 0.2025, 0.4056]], "relaxed_in": "r²SCAN", "starting_structure": "a calculated one from the Materials Project"}, "ground_state": {"method": "r²SCAN", "program": "dft", "energy_above_hull_meV_per_atom": 44, "magnetic_order": "none"}, "notes_on_the_results": {"notes": ["ε∞ is 4.10 and ε₀ is 18.2, and 1/ε∞ − 1/ε₀, as a mean over directions, is 0.189. The longitudinal polar modes that screen most lie at about 68 meV.", "Electrons, at Γ: the conductivity mass is 0.84, and α uses ⟨√m⟩² = 0.74. Summed over the polar modes, α is 2.29, and with a mean phonon of 69 meV the length √(ħ/2mω) is 8.7 Å. The polaron is bound by 162 meV, and its mass is 1.3.", "Holes, at Γ: the conductivity mass is 4.9, and α uses ⟨√m⟩² = 9.9. Summed over the polar modes, α is 8.37, and with a mean phonon of 69 meV the length √(ħ/2mω) is 2.4 Å. The polaron is bound by 711 meV, and its mass is 240. With the band's anisotropy, the coupling adds to the polaron's mass, to first order, as α = 9.40 would in a round band. By direction and band, the masses run from about 3.4 to 28 or more, so one mass stands for them only roughly. The polaron's binding and mass are unsure, since so strongly coupled a carrier may well trap itself and hop, which a large polaron's model doesn't describe. Many carriers would lie further from the edge than the band was followed, so the conductivity mass and the polaron's mass are rough. None of these numbers for the holes counts as a value, since in r²SCAN another valley, or a flat stretch of the band, lies within 0.05 eV of their edge, and the model leaves that out.", "Each band within 0.12 eV of an edge is calculated out to 0.4 Å⁻¹ from it, and interpolated smoothly between the calculated directions. The conductivity mass is from the carriers' mean squared speed in those bands, by Boltzmann's weights. Their kT is set to two fifths of the phonons' energy, so that a parabolic band's current would be carried at that energy.", "For the coupling and the range of masses, a band is taken as a parabola in each direction, which understates α and the polaron's mass where it flattens further out. Where it doesn't reach the phonons' energy, the parabola is fitted where it comes nearest to that, and is rough. In the coupling, a split-off band counts by its Boltzmann factor at 300 K, or is left out if it's over 0.04 eV away and flat in some direction. A polaron's mass is the conductivity mass times the factor that Feynman's whole solution gives for the ellipsoid that best fits its band.", "The remaining notes are on the crystal's structure and ground state.", "Learned potentials relaxed some other structures of this formula and put them higher, and DFT didn't calculate them, so one may still be lower."]}, "run_times": {"this_property": ["r²SCAN DFPT Γ-point phonons, permittivity and Born charges with their ground state (20 atoms, 32 k-points, further k-points of its own for the field's response): 49 s on 16 vCPUs (AMD EPYC).", "r²SCAN single point with band energies (20 atoms, 32 k-points, bands at 77 k-points): 12 s on 16 vCPUs (AMD EPYC).", "r²SCAN single point with band energies (20 atoms, 32 k-points, bands at 14 k-points): 9 s on 4 vCPUs (AMD EPYC).", "Together these used 17 vCPU-minutes."]}}